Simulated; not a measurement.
{"fragment": "CH3", "formula": "CH3", "covered_by": "C*, 15 in the cell, or 10.7 a nm²", "face": "Al₃Ti(110)", "about": "Part of a network of reactions for the thermal atomic layer deposition of Al3Ti on itself. The slab was cut from the crystal at rev-vdW-DF2's lattice (a = 3.833, c = 8.610 Å), and is 8.1 Å thick, with its lowest 57% of atoms held and Al outermost. In rev-vdW-DF2 it had the lowest surface energy of 23 endings of 9 low-index faces that aren't polar, each in its smallest cell, at chemical potentials midway between those of the film's equilibria with its two neighbouring solids. In rev-vdW-DF2's tests of this slab with Cl, CO and an adatom, a finer k-mesh than the energies' moved an energy of adsorption by up to 0.03 eV (1.9%), a wider cell (where the site was the same) by 0.007 eV (0.5%), and more held layers by 0.07 eV (4.5%), where the percentages are of those energies' mean size.", "method": "Plane-wave PAW DFT in our DFT code. rev-vdW-DF2 made the structures and vibrations, from starts that learned potentials proposed, and r²SCAN+rVV10, optB88-vdW and RPBE are single points on those structures. optB88-vdW is close kin to rev-vdW-DF2, so their agreement shows little. RPBE has no dispersion, so it binds large fragments too weakly, to the slab and to each other. A star marks what is adsorbed. Energies are electronic, with no zero-point energy unless they say so. PET-MAD ran with D3 dispersion. The slab is Al66Ti18, with its lowest 48 atoms held, in a cell of 1.40 nm² by 25 Å, with a dipole correction. Its k-mesh is 2×2 shifted for structures and 3×3 shifted for energies, which are extrapolated from a Gaussian smearing of 0.2 eV. Each energy had a search for lower electronic states. rev-vdW-DF2's also tested for a magnet, and the other methods have spin only where it found one. In a bond or a structure the slab's atoms are marked (s) and the layer's (l), and z is from the slab's highest atom under the layer alone. Atoms count as bonded within 1.22 times the sum of their covalent radii plus 0.1 Å, and hollows of different stacking aren't told apart. Wavenumbers are with the slab held still, so by the reduced mass the stretch of a bond to one of its atoms is too low, by up to about half where that atom is much the lighter. The layer is held still too, so the stretch of a heavy atom's bond to one of its light atoms can be several times too low. The layer's copies are spectators, and whatever the equation names is added to them. Every structure has that same count, which stay whole on the slab but are arranged anew, and its energy is taken against the layer alone, as its own search arranged it, which needn't be the lowest way. What is added can squeeze the spectators into the rest of a small cell, which can cost more than on a wide face at this coverage. Only a metal atom that is added, bare or in a complex, may bond to spectators, and not if one of its ligands is their like. Any other bond to one counts as another species, and so as another step. Whether such a layer would form, or last at a process's temperature, isn't tested here.", "the_layer_alone_in_rev-vdW-DF2": {"copies_by_their_bonds": {"C to 4 Al and 1 Ti": 6, "C to 3 Al and 1 Ti": 4, "C to 4 Al and 2 Ti": 3, "C to 5 Al and 1 Ti": 2}, "copies_under_a_slab_atom": 9, "it_rebuilds_the_face": "It moves atoms of the slab by up to about 1.7 Å."}, "known_errors": ["Against 9 binding energies of H, O and small molecules on Ru, Rh and Ir, derived from measurements, the mean absolute error was 0.33 eV (29% of the mean size) in rev-vdW-DF2, 0.49 (43%) in r²SCAN+rVV10, 0.33 (29%) in optB88-vdW and 0.29 (25%) in RPBE. In rev-vdW-DF2, all of them were too strong. RPBE's error is mostly that of NH₃ and two alkanes, which it binds too weakly or not at all. In rev-vdW-DF2, 7 differences between them of over 0.2 eV (0.61 on average) were 25% off, and 100% had the right sign. So rev-vdW-DF2 missed our pass mark (0.2 eV and 25%, with differences under 50% off and 85% right in sign). Trends between faces are barely tested. No measured case had a halogen, a precursor or a large ligand, or was on Mo or a compound.", "That check is of clean faces. Among spectators only two values were checked, water's binding among O on Ru and CO's barrier to burning among O on Rh (with 0.44 of a layer, against the measured 0.5), and the mean absolute error was 0.18 eV (20% of the mean size) in rev-vdW-DF2, 0.33 (37%) in r²SCAN+rVV10, 0.18 (21%) in optB88-vdW and 0.27 (30%) in RPBE. These are too few for a pass.", "A lower arrangement may exist. A fragment that is no step's reactant has seldom had such a start.", "Of 161 random states and tops on covered faces, a search twice as long from another seed found one lower by over 0.1 eV for 29 (18%), by 1.12 eV at most, and only a higher one for 25. It found one for 1 of the 2 that had none.", "In 14 random cases with no spin in the narrower cells, VASP's r²SCAN+rVV10 gave the saddles' heights over their two ends within 0.008 eV of this program's on average (1.0% of their mean size), and 0.04 eV at worst."], "search": "The learned potential PET-MAD relaxed 124 starts, and then 64 changes to the lowest. Some were set aside, as two spectators came within bonding distance (36 starts); it bonded to a spectator (3 starts); one of the slab's atoms left its site (1 start). Another learned potential relaxed the lowest again. DFT relaxed 5 of the proposed structures.", "reaction": "CH3(g) → CH3*", "its_energy_eV": {"covered": {"rev-vdW-DF2": -2.96, "r²SCAN+rVV10": -2.93, "optB88-vdW": -2.97, "RPBE": -2.65, "range": "0.32 eV, 11% of their mean size (0.04 eV without RPBE)", "signs": "agree"}, "clean": {"rev-vdW-DF2": -1.94, "r²SCAN+rVV10": -1.76, "optB88-vdW": -1.95, "RPBE": -1.61}}, "rise_from_the_clean_face_eV": {"rev-vdW-DF2": -1.02, "r²SCAN+rVV10": -1.18, "optB88-vdW": -1.02, "RPBE": -1.04, "range": "0.16 eV, 15% of their mean size (0.16 eV without RPBE)", "signs": "agree"}, "in_rev-vdW-DF2": {"bonded": "C to 1 Al", "bonded_on_the_clean_face": "C to 1 Al", "bonds_to_the_slab_Å": {"C1–Al(s)": [1.97]}, "own_bonds_Å": {"C1–H2": 1.1, "C1–H3": 1.1, "C1–H4": 1.1}, "bader_charge_e": -0.74, "bader_charges_e": {"C1": -0.71, "H2": -0.01, "H3": -0.0, "H4": -0.01}, "work_function_eV": {"the_layer_alone": 3.97, "with_it": 4.11}, "to_the_nearest_spectators_Å": ["C1–C(l) 3.47", "C1–C(l) 3.57", "H4–C(l) 3.58"], "structure_Å": "C1 0.00 0.00 2.03; H2 0.51 0.97 2.14; H3 0.33 -0.65 2.85; H4 -1.08 0.17 2.15; Al(s) 0.42 -0.79 0.28; C(l) -0.11 0.20 -1.44; C(l) 2.24 -1.43 -0.36; C(l) -3.16 -0.44 -0.70"}, "notes_on_the_results": {"doubts": ["CH3*, with the layer, moves an atom of the slab by about 2.07 Å, so it doesn't simply lie on the face as that was cut."]}, "run_times": ["a search for a fragment's layers with the learned potential PET-MAD (108 atoms): 3,898 s on 16 vCPUs (AMD EPYC).", "anneals by molecular dynamics, and relaxations with a learned potential, and not DFT (99 atoms): 114 s on one shared H100.", "relaxations with a learned potential, and not DFT, 2 runs (99 to 103 atoms): 2 s each on one shared H100.", "rev-vdW-DF2 relaxation of a slab in our DFT code, 10 runs (99 to 103 atoms): 68 to 498 s each on 16 vCPUs (AMD EPYC, Intel Xeon).", "rev-vdW-DF2 single point on a slab in our DFT code, with a search for lower electronic states, 6 runs (99 to 103 atoms): 22 to 624 s each on 16 vCPUs (AMD EPYC, Intel Xeon).", "a search for a fragment's poses with the learned potential PET-MAD (88 atoms): 124 s on 16 vCPUs (AMD EPYC).", "a search for a fragment's poses among spectators with the learned potential PET-MAD (103 atoms): 886 s on 16 vCPUs (AMD EPYC).", "r²SCAN+rVV10 single point on a slab in our DFT code, with a search for lower electronic states, 3 runs (99 to 103 atoms): 126 to 324 s each on 16 vCPUs (AMD EPYC, Intel Xeon).", "optB88-vdW single point on a slab in our DFT code, with a search for lower electronic states, 3 runs (99 to 103 atoms): 38 to 159 s each on 16 vCPUs (AMD EPYC, Intel Xeon).", "RPBE single point on a slab in our DFT code, with a search for lower electronic states, 3 runs (99 to 103 atoms): 31 to 97 s each on 16 vCPUs (AMD EPYC, Intel Xeon).", "rev-vdW-DF2 force constants of an adsorbate by finite differences in our DFT code (103 atoms): 271 s on 16 vCPUs (AMD EPYC)."]}